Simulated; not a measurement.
{"formula": "CdS", "space_group": "P6_3mc", "property": "a calculation that gave no result", "of": {"calculation": "a search for hops in a learned potential", "settings": {"ion": "S", "by": "interstitial"}}, "method": {"name": "a search for hops in a learned potential, for the crystal as relaxed in r²SCAN+rVV10", "program": "UPET 0.3.1, and the DFT code"}, "notes": ["The remaining notes are on the crystal's structure and ground state.", "The gap in r²SCAN+rVV10 is typically 20 to 30% too narrow, by our tests."], "caution": "Some of these results are doubtful; see the notes after them.", "structure": {"cell": {"a": 4.146, "c": 6.731}, "sites": [["Cd", "2b", "1/3", "2/3", 0], ["S", "2b", "1/3", "2/3", 0.3773]], "relaxed_in": "r²SCAN+rVV10", "starting_structure": "a measured one from the Crystallography Open Database"}, "ground_state": {"method": "r²SCAN+rVV10", "program": "dft", "energy_above_hull_meV_per_atom": 0, "magnetic_order": "none"}, "notes_on_the_results": {"notes": ["No barrier is given for interstitial S, since the search in the learned potential failed to reach the saddle of a hop that may decide the barrier, and a second search, in PET-OMat, gave no sound path either. So DFT had no sound path to calculate. The search ran in the learned potential PET-MAD, in a supercell of 48 atoms that repeats every 10.7 Å, with the crystal's lattice held. The interstitial and its saddles were then relaxed again in a cell of 192 atoms (17.9 Å), whose energies are given. The potential has no notion of charge. The interstitial can rest in several forms. Form A is a pair of S atoms 2.11 Å apart that share one S site. Form B, which is 0.03 eV higher, is a pair of S atoms 2.06 Å apart that share one S site. Energies are counted from the interstitial's lowest form. The interstitial's lowest hops are one from form B to form B, of 0.95 Å along a, with its saddle at 0.03 eV; one from form A to form A, of 1.80 Å, at 0.05 eV; one from form A to form B, in which 2 atoms move together, by 1.52 and 1.51 Å, at 0.07 eV; one from form A to form B, of 1.28 Å along ⟨1 −1 2⟩, at 0.08 eV; one from form B to form B, in which the interstitial only turns in place, 2 atoms moving by 1.06 and 0.85 Å, at 0.15 eV. Of 40 candidate hops, 30 were followed to a saddle, and 15 of those proved to be several hops in a row. As the potential relaxes them, without DFT, the hops that it followed to a saddle cross the crystal in the ab plane at 0.55 eV, which is at best an upper limit. That figure doesn't count as a value. Halfway along, and roughly relaxed by the potential in the smaller cell, one hop whose saddle wasn't reached lies at 0.20 eV. The search broke down there, so that is no result. Every barrier, place, length and energy here, but the perfect crystal's, comes from structures that the learned potential relaxed and DFT didn't. Fixed settings of the search for hops, unless a run says otherwise: BFGS relaxes the defect's forms to 0.015 eV/Å or for 150 steps, whichever comes first. A band starts with 5 to 9 images between its ends, and has springs of 1 eV/Å² and the improved tangent. FIRE moves it to 0.3 eV/Å or for 25 steps, and then, with its top image climbing and looser limits for the others, to 0.04 eV/Å or for 80 steps. A band that passes a resting place is split there. A top image that hasn't settled is then moved on its own, by BFGS. A hop is given up if its ends relax to other places, if over 0.12 eV/Å is left on its top image, or if an atom jumps over 2.2 Å between images. In a larger cell BFGS relaxes each form and saddle to 0.01 eV/Å or for 110 steps, with a saddle kept from moving along its band. Any band still running 120 minutes into the search is stopped, and so is any relaxation at 180 minutes. Within one search, any second potential only recalculates the energies, with no atom moved, and its figures aren't given here.", "In hindsight, the atoms don't move in step in the hop whose moves are 1.52 and 1.51 Å, though they're said to move together. At the top of its path, at least one of them has under a third of the fastest one's pace, for the length of its move."]}, "run_times": {"this_calculation": ["The learned potential PET-MAD, relaxations and nudged elastic bands for an interstitial's hops (49 atoms, at least 30 paths, minima and saddles relaxed again with 193 atoms): 19 min on 16 vCPUs (AMD EPYC).", "The learned potential PET-OMat, relaxations and nudged elastic bands for an interstitial's hops (49 atoms, at least 27 paths, minima and saddles relaxed again with 193 atoms): 17 min on 16 vCPUs (AMD EPYC).", "Together these used 9.7 vCPU-hours."]}}